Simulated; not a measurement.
{"formula": "LaPO4", "space_group": "P2_1/c", "property": "the gap's shift by zero-point motion and by warming, and its slope", "method": {"name": "the gap with temperature, starting from the crystal as relaxed in r²SCAN", "program": "VASP 6.6.1; our DFT code; the learned potential PET-MAD; the learned potential PET-OMat", "settings": {"functional": "r2SCAN"}, "run_in": "r²SCAN", "by_quantity": ["band gap: r²SCAN's gap plus its shift to 300 K, by r²SCAN's harmonic phonons, and in part a learned potential's expansion of a structure that it relaxed and DFT didn't", "slope of the gap with temperature, zero-point shift of the gap: r²SCAN's harmonic phonons, and in part a learned potential's expansion of a structure that it relaxed and DFT didn't"], "in_general": "Second-order perturbation theory (Allen, Heine and Cardona, non-adiabatic) shifts the ground state's band edges by PBEsol's or r²SCAN's harmonic phonons, corrected for long polar waves. Thermal expansion comes from a learned potential, which relaxes the crystal itself, and its effect from the ground state's method. Anharmonicity, spin–orbit coupling and excitons are omitted. PBE's zero-point shifts mostly lie within 25% of measured ones (Miglio and others, 2020), and slopes are usually too gentle. A run that names no functional takes r²SCAN where the tool allows that for the crystal, and otherwise PBEsol. In our tests on 15 crystals, r²SCAN's zero-point shifts were 40% over measured ones at the median. PBEsol's shifts are ABINIT's or Quantum ESPRESSO 7.5's, with our own pseudopotentials. r²SCAN's are VASP's, from displaced supercells. Our scripts join the sums and work out α, the expansion, supercells' force constants and, outside ABINIT, the longest waves.", "caveats": ["r²SCAN puts the empty f bands of La too low, so its conduction edge may have more f character than the real one, and shift differently."]}, "caution": "Some of these results are doubtful; see the notes after them.", "structure": {"cell": {"a": 6.511, "b": 7.098, "c": 8.299, "beta": 126.42}, "sites": [["La", "4e", 0.1818, 0.16, 0.2826], ["P", "4e", 0.3078, 0.6637, 0.1953], ["O", "4e", 0.1172, 0.6694, 0.6194], ["O", "4e", 0.1959, 0.5078, 0.2507], ["O", "4e", 0.3292, 0.6074, 0.0264], ["O", "4e", 0.4187, 0.215, 0.1291]], "relaxed_in": "r²SCAN", "starting_structure": "a measured one from the Crystallography Open Database"}, "values": {"zero-point_shift_of_the_gap_with_r²SCAN's_phonons_in_meV": -903, "shift_of_the_gap_at_300_K_from_the_static_crystal's_with_r²SCAN's_phonons_in_meV": -1183, "change_of_the_gap_with_temperature_near_300_K_with_r²SCAN's_phonons_in_meV/K": -1.536, "change_of_the_gap_with_temperature_near_300_K_at_a_fixed_lattice_with_r²SCAN's_phonons_in_meV/K": -1.341, "zero-point_shift_of_the_gap_at_a_fixed_lattice_with_r²SCAN's_phonons_in_meV": -854, "shift_of_the_gap_at_300_K_at_a_fixed_lattice_with_r²SCAN's_phonons_in_meV": -1096, "band_gap_at_300_K_with_r²SCAN's_phonons_in_eV": 4.19, "Fröhlich_coupling_α_of_the_more_strongly_coupled_carrier_with_r²SCAN's_phonons": 15.0}, "notes_on_the_results": {"notes": ["The gap with temperature, by the non-adiabatic theory of Allen, Heine and Cardona in VASP, with r²SCAN's electrons and harmonic phonons in the ground state's own cell. Between the ground state's band edges this calculation has a gap of 5.37 eV.", "At a fixed lattice, zero-point motion moves the valence edge (at the zone-boundary point k = (0.5, 0, 0)) by +335 meV and the conduction edge (at a point near k = (0.32, 0, −0.37)) by −519, and so the gap by −854. At 300 K these are +445, −651 and −1096 meV.", "For comparison, the long-range field of polar phonons alone would bind a hole by 346 meV (α = 6.1, with ⟨√m⟩² = 3 electron masses), and an electron by 849 meV (α = 15, with ⟨√m⟩² = 18 electron masses). That is Fröhlich's αħω, with ε∞ = 3.3, ε₀ = 12.1 and a mean polar phonon of 56 meV. The Born charges and ε∞ are by perturbation theory in our DFT code, with r²SCAN.", "The phonons' mean energy is 57 meV. The atoms' root mean square displacements along one axis at 0 and 300 K are, in pm: O 5.9 and 9.3; P 4.0 and 6.7; La 3.3 and 7.1.", "The thermal expansion is by the quasi-harmonic approximation to first order, in the learned potential PET-MAD, on a structure that the potential relaxed and DFT didn't. Put on the ground state's own cell, it changes the volume by +0.67% at 0 K and +1.21% at 300 K, by which temperature it has changed a by +0.45%, b by +0.40% and c by +0.38%. In r²SCAN that moves the gap by −48 and −87 meV, with a slope of −0.194 meV/K near 300 K. A second learned potential, PET-OMat, gives its own expansion, likewise of a structure that it relaxed, by which the gap in r²SCAN moves by −52 and −98 meV, with a slope of −0.227 meV/K. Such potentials' expansions are typically 10 to 20% off measurement, and they often err on which axis expands more.", "In all, the gap lies −903 meV from the static crystal's at 0 K, and −1183 meV at 300 K. Near 300 K it changes by −1.536 meV/K: −1.341 by vibrations and −0.194 by expansion. With r²SCAN's static gap of 5.37 eV, that leaves 4.19 eV at 300 K.", "The phonons were calculated in one supercell, of 96 atoms and with one wave vector for its electrons, and interpolated to a mesh of 12×10×10, with a correction for longer polar waves. Halving that mesh moves the shifts at 0 and 300 K by 4 and 3 meV, and the slope by 0.00 meV/K. A hole couples so strongly that it may well trap itself, which this theory leaves out. An electron couples so strongly that it may well trap itself, which this theory leaves out. The sum's broadening, of 20 meV, makes the polar phonons' part of the slope a tenth or two too steep. r²SCAN puts the empty f bands of La too low, so its conduction edge may have more f character than the real one, and shift differently."], "on_the_method": {"caveats": ["A hole couples so strongly that it may well trap itself, which this theory leaves out. An electron couples so strongly that it may well trap itself, which this theory leaves out.", "A second learned potential, PET-OMat, gives its own expansion, likewise of a structure that it relaxed, by which the gap in r²SCAN moves by −52 and −98 meV, with a slope of −0.227 meV/K. Such potentials' expansions are typically 10 to 20% off measurement, and they often err on which axis expands more."]}}, "run_times": {"this_calculation": ["Our DFT code, r²SCAN single point (24 atoms, 36 k-points): 12 s on 4 vCPUs (Intel Xeon).", "Our DFT code, r²SCAN single point, 7 runs (24 atoms, 126 k-points): 8 to 28 s each on 16 vCPUs (Intel Xeon), summing to 1.9 min.", "Our DFT code, r²SCAN DFPT permittivity and Born charges with their ground state (24 atoms, 36 k-points): 4.2 min on 16 vCPUs (Intel Xeon).", "The learned potential PET-MAD, relaxation, and quasi-harmonic phonons in supercells (24-atom unit cell): 6.2 min on 16 vCPUs (AMD EPYC).", "Our DFT code, r²SCAN single point with band energies, 7 runs (24 atoms, 36 k-points, bands at 57 k-points): 11 to 40 s each on 16 vCPUs (Intel Xeon), summing to 2.8 min.", "Our DFT code, r²SCAN single point with band energies, 3 runs (24 atoms, 36 k-points): from 12 s (bands at 1 k-point) to 15 s (bands at 10 k-points) on 4 vCPUs (AMD EPYC), summing to 42 s.", "The learned potential PET-OMat, relaxation, and quasi-harmonic phonons in supercells (24-atom unit cell): 4.0 min on 16 vCPUs (AMD EPYC)."]}}